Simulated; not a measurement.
{"title": "an adsorbed PtCl₃ taking Cl from the terrace, and leaving as PtCl₄, on Pt(111) with 4 Cl on the cell's terrace", "sort": "a metal adatom's uptake of a ligand, and its desorption", "process": "chemical etching, by neutral molecules or atoms in a vacuum, with no ions, light or solvent", "equation": "*PtCl₃ + *Cl → PtCl₄(g)", "notation": "A star marks an atom or group that is bound to the metal, and (g) one molecule in the gas. The adatom is written with every ligand that touches it, whether or not that also touches the terrace.", "surface": "Pt(111), with one Pt adatom as *PtCl₃, and 4 further Cl on the terrace in each cell (3.7 per nm²). A learned potential relaxed 240 arrangements, and DFT 3 of the lowest that have just those ligands on the adatom, a further Cl near it and a whole terrace. The lowest that kept those ligands and the terrace in DFT is used, and another form may be lower.", "series": [{"series": "A metal's adatom takes a ligand from the terrace and desorbs (the element that it takes: Cl; the atoms of that element that it already has: 3; its other ligands, which are O atoms: 0; the atoms of that element on the cell's terrace: 4)", "what_changes": "the metal and its face", "here": "Pt on Pt(111)"}, {"series": "A metal's adatom takes a ligand from the terrace and desorbs (the metal and its face: Pt on Pt(111); the atoms of that element that it already has: 3; its other ligands, which are O atoms: 0; the atoms of that element on the cell's terrace: 4)", "what_changes": "the element that it takes", "here": "Cl"}, {"series": "A metal's adatom takes a ligand from the terrace and desorbs (the metal and its face: Pt on Pt(111); the element that it takes: Cl; its other ligands, which are O atoms: 0; the atoms of that element on the cell's terrace: 4)", "what_changes": "the atoms of that element that it already has", "here": 3}, {"series": "A metal's adatom takes a ligand from the terrace and desorbs (the metal and its face: Pt on Pt(111); the element that it takes: Cl; the atoms of that element that it already has: 3; its other ligands, which are O atoms: 0)", "what_changes": "the atoms of that element on the cell's terrace", "here": 4}], "method": {"slab": "The slab was cut from the bulk crystal, with 4 atomic layers. The lowest 2 are held at the bulk's places. For this record DFT relaxed all but the 32 held atoms of the slab's 72 (Pt₆₅Cl₇), in a periodic cell of 11.10 by 11.10 Å at 120° (1.07 nm²) that is 25 Å high.", "dft": "Plane-wave PAW DFT, with a cutoff of 570 eV (around which the plane waves fade out), a 3×3 mesh of k-points centred on Γ, Gaussian smearing of 0.2 eV and a dipole correction. Each gas is one molecule in a box, at the same cutoff. Structures were converged on r²SCAN+rVV10's own forces, to 0.03 eV/Å unless a doubt says otherwise, by our optimiser, in which a learned potential only chooses the next point. Each energy is then a single point with a search for lower electronic states, magnetic ones included. The values in rev-vdW-DF2 and RPBE are such single points on r²SCAN+rVV10's structures, and not those methods' own minima or saddles. RPBE has no dispersion term, so can put a state that dispersion binds, as it does a large adsorbed molecule, far too high.", "search": "Paths were searched with the potential PET-MAD (PET-MAD-S 1.6, learned from r²SCAN without spin), with D3(BJ) added. From 2 choices of reacting atoms it relaxed 422 poses with the bonds half made, tried to climb from 11 of them to saddles, and drove the bonds from 40 other starts, and found 42 paths, repeats included. The choices were of these sorts: with Cl pulled along the terrace; with Cl pulled off the terrace. 6 of the lowest paths were then tried in DFT. Each saddle has a negative curvature in DFT, and was followed down on both sides. A lower path, or another reaction altogether, may exist. Beside those counts, a second search from 44 new starts, with another learned potential, offered DFT one further path. A further search with the first potential set a terrace's Cl down all around the group, and pulled it in from 8 places where it came to rest. That gave no path, or none that looked clearly better, for DFT to follow. The path from those searches leaves out a move of over 1 Å on the terrace. So a learned potential tried 248 hops, turns and uptakes, in search of a whole route, with any minima that the terrace's symmetry or an exchange of like atoms relates taken as one. DFT sized 1 route, by a few steps of relaxation at new minima, and across the proposed modes of new saddles. The record gives the best that DFT then followed, with each saddle converged and followed down on both sides. Not every saddle's vibrations were calculated, and at those without, only a few directions were tested for a second negative curvature.", "zero_point_terms": "They are harmonic, from the vibrations of 10 atoms at and around the reacting bonds, with all the others held.", "warnings": "The optimiser's points go through the program's interface for dynamics, which can warn of a trajectory's energy whenever the search jumps to an unrelated structure. A real change of electronic state at a given structure shows against its single point, and is then listed as a doubt."}, "known_errors": ["This sort of step hasn't been checked against measurements. In a related check of 14 measured bonds of H, O, Cl and I atoms to metals, r²SCAN+rVV10 overbound by a mean 12% (28% in the four with a halogen), where RPBE erred by 5%.", "In 25 such steps whose site and path were searched again, from other seeds and harder, the barrier moved by a mean 0.09 eV (16%). It fell by 0.1 to 0.2 eV in four, and rose by 0.1 to 0.5 eV in six. ", "Energies are electronic ones, extrapolated to no smearing, with no zero-point, thermal or entropy terms and no spin–orbit coupling. They hold for this slab and coverage, and the slab's size wasn't varied for this case.", "The adatom stands for one that a step edge, an ion or earlier etching has supplied, and the cost of making it isn't included. Real metals often etch through a thicker reacted layer, or as dimers and trimers, which weren't calculated."], "doubts": ["The leaving molecule has an open shell, for which semilocal DFT without spin–orbit coupling is less sure. That bears only on the energies to the gas.", "Some of these results are doubtful; see the notes after them."], "reacting_bonds": {"mechanism_searched": "The adatom binds one more Cl, which may also stay bound to the terrace. The path ends at the adsorbed PtCl₄, if that has a minimum, and the desorption is then given only as an energy.", "bonds_to_form": ["Pt65–Cl69"], "bonds_free_to_break_or_stay": ["Pt49–Cl69"]}, "outcome": "Two saddles were found on the path. The step's largest rise is from the surface before the step to the products apart. At the path's end the new ligand is on 1 terrace atom.", "values": [{"quantity": "barrier", "definition": "The energy of saddle 2 less that of the surface before the step. It's the path's largest rise from a minimum to a later saddle.", "eV": {"r²SCAN+rVV10": 0.42, "rev-vdW-DF2": 0.38, "RPBE": 0.53}, "agreement": "The slab's 2 methods with dispersion span 0.04 eV, or 10% of r²SCAN+rVV10's value.", "zero_point_term_to_add_eV": {"r²SCAN+rVV10": -0.01}}, {"quantity": "reverse barrier", "definition": "The energy of saddle 2 less that of the path's end. It's the largest such rise on the way back from the path's end, from a minimum that has the new bond, and before any clearly lower one that lacks it.", "eV": {"r²SCAN+rVV10": 0.37, "rev-vdW-DF2": 0.36, "RPBE": 0.49}, "agreement": "The slab's 2 methods with dispersion span 0.01 eV, or 3% of r²SCAN+rVV10's value.", "zero_point_term_to_add_eV": {"r²SCAN+rVV10": -0.02}}, {"quantity": "largest rise", "definition": "Each method's own largest rise from one state to a later one, between the reactants and the products, among the states that it calculated. In r²SCAN+rVV10 it's from the surface before the step to the products apart.", "eV": {"r²SCAN+rVV10": 4.69, "rev-vdW-DF2": 4.08, "RPBE": 2.19}, "agreement": "The slab's 2 methods with dispersion span 0.61 eV, or 13% of r²SCAN+rVV10's value.", "zero_point_term_to_add_eV": {"r²SCAN+rVV10": -0.02}}, {"quantity": "reaction energy", "definition": "The energy of the products apart less that of the surface before the step. It's negative where the step releases energy. The surface after is the lowest of 3 relaxed forms.", "eV": {"r²SCAN+rVV10": 4.69, "rev-vdW-DF2": 4.08, "RPBE": 2.19}, "agreement": "The slab's 2 methods with dispersion agree on the sign, and span 0.61 eV, or 13% of r²SCAN+rVV10's value. RPBE, without dispersion, has the same sign as r²SCAN+rVV10.", "zero_point_term_to_add_eV": {"r²SCAN+rVV10": -0.02}}, {"quantity": "reaction energy before anything leaves", "definition": "The energy of the path's end less that of the surface before the step. The path's end may not be the adsorbed product's lowest form.", "eV": {"r²SCAN+rVV10": 0.05, "rev-vdW-DF2": 0.03, "RPBE": 0.04}, "agreement": "The slab's 2 methods with dispersion agree on the sign, and span 0.02 eV. RPBE, without dispersion, has the same sign as r²SCAN+rVV10.", "zero_point_term_to_add_eV": {"r²SCAN+rVV10": 0.01}}, {"quantity": "desorption energy of what leaves", "definition": "The energy of the products apart less that of the path's end. It includes the surface's relaxation afterwards, and no barrier to it was searched for. The path's end may not be the adsorbed product's lowest form.", "eV": {"r²SCAN+rVV10": 4.64, "rev-vdW-DF2": 4.05, "RPBE": 2.14}, "agreement": "The slab's 2 methods with dispersion agree on the sign, and span 0.59 eV, or 13% of r²SCAN+rVV10's value. RPBE, without dispersion, has the same sign as r²SCAN+rVV10.", "zero_point_term_to_add_eV": {"r²SCAN+rVV10": -0.03}}, {"quantity": "reaction energy to the lowest adsorbed product found", "definition": "The energy of the lowest adsorbed product of a separate search, to which no path is given, less that of the surface before the step. In it the adatom is on 1 terrace atom, and has Cl at 2.31 Å (on 1 terrace atom), Cl at 2.31 Å (on 1 terrace atom), Cl at 2.32 Å (on 1 terrace atom) and Cl at 2.32 Å (on 1 terrace atom). r²SCAN+rVV10 chose that product, and in RPBE the path's end is lower.", "eV": {"r²SCAN+rVV10": -0.14, "rev-vdW-DF2": -0.12}}, {"quantity": "desorption energy from the lowest adsorbed product found", "definition": "The energy of the products apart less that of this adsorbed product. No barrier to it was searched for. r²SCAN+rVV10 chose that product, and in RPBE the path's end is lower.", "eV": {"r²SCAN+rVV10": 4.83, "rev-vdW-DF2": 4.19, "RPBE": 1.98}, "agreement": "The slab's 2 methods with dispersion agree on the sign, and span 0.64 eV, or 13% of r²SCAN+rVV10's value. RPBE, without dispersion, has the same sign as r²SCAN+rVV10."}], "rate_constants": {"about": "log₁₀ of rates in s⁻¹ over one saddle at one site, by harmonic transition-state theory. Each takes its method's energies, and r²SCAN+rVV10's quantum vibrations of the atoms that the zero-point terms cover, with those under 50 cm⁻¹ raised to that. The spread is that of the methods with dispersion. It isn't the whole error, since tunnelling, other paths, anharmonic motion and the other atoms' entropy are left out. None is given where a barrier is too low for the theory, or from a molecule that the method binds by under 3kT. They haven't been checked against measurements, and aren't rates of growth or etching.", "tables": [{"of": "From the surface before the step over saddle 2. The products lie above this saddle, so the whole step can be far slower.", "rates": [{"celsius": 25, "log10_per_second": {"r²SCAN+rVV10": 5.4, "rev-vdW-DF2": 6.1, "RPBE": 3.5}, "spread_in_decades": 0.7}, {"celsius": 250, "log10_per_second": {"r²SCAN+rVV10": 8.5, "rev-vdW-DF2": 8.8, "RPBE": 7.4}, "spread_in_decades": 0.3}, {"celsius": 600, "log10_per_second": {"r²SCAN+rVV10": 10.1, "rev-vdW-DF2": 10.3, "RPBE": 9.5}, "spread_in_decades": 0.2}]}, {"of": "Backwards from the path's end over saddle 2.", "rates": [{"celsius": 25, "log10_per_second": {"r²SCAN+rVV10": 6.9, "rev-vdW-DF2": 7.2, "RPBE": 4.9}, "spread_in_decades": 0.3}, {"celsius": 250, "log10_per_second": {"r²SCAN+rVV10": 9.6, "rev-vdW-DF2": 9.7, "RPBE": 8.4}, "spread_in_decades": 0.1}, {"celsius": 600, "log10_per_second": {"r²SCAN+rVV10": 11.0, "rev-vdW-DF2": 11.1, "RPBE": 10.3}, "spread_in_decades": 0.1}]}]}, "notes": ["In the surface after the step the other adsorbed Cl atoms are in the lowest arrangement that was relaxed for this record, so the energies to the gas include their rearranging."], "states": {"about": "All of these are r²SCAN+rVV10's, unless a key names another method. An atom's number is its place in the cell, and a bonded neighbour is any atom within about 1.3 times the sum of the covalent radii, which at a saddle can be a mere contact. Energies count from the surface before the step, with any arriving gas far away. An imaginary wavenumber is from DFT's curvature along a direction that the optimiser's model gave, so its size is a lower limit. Atoms' moments are Hirshfeld's. Where a molecule has no bound empty level, its LUMO is a state of its box. A d band's centre is taken from 10 eV below the Fermi level to 5 eV above. The dipole is the whole cell's, and is positive where its positive end is on top.", "in_order": [{"state": "the surface before the step", "is": "a minimum", "energy_eV": 0.0, "lengths_Å": {"Pt65–Cl69": 5.02, "Pt49–Cl69": 2.45}, "bonded_neighbours_Å": {"Pt49": "Cl69 2.45, 9 Pt at 2.69 to 2.95", "Pt65": "Cl66 2.27, Cl68 2.29, Cl67 2.29, Pt53 2.67, Pt57 2.68", "Cl69": "Pt64 2.39, Pt49 2.45"}, "bader_charges_e": {"Pt49": 0.1, "Pt65": 0.55, "Cl69": -0.31}, "work_function_eV": 6.23, "d_band_centres_from_the_fermi_level_eV": {"Pt49": -2.76, "Pt65": -2.54}, "dipole_e_Å": -0.23}, {"state": "the path's start", "is": "a minimum", "energy_eV": 0.0, "lengths_Å": {"Pt65–Cl69": 5.02, "Pt49–Cl69": 2.45}}, {"state": "saddle 1", "is": "a saddle", "energy_eV": 0.11, "lengths_Å": {"Pt65–Cl69": 4.49, "Pt49–Cl69": 2.32}, "angles_deg": {"Pt49–Cl69–Pt65": 81}, "imaginary_wavenumber_per_cm": 64, "bonded_neighbours_Å": {"Pt49": "Cl69 2.32, 9 Pt at 2.71 to 2.91", "Pt65": "Cl66 2.26, Cl68 2.29, Cl67 2.29, Pt53 2.67, Pt57 2.68", "Cl69": "Pt49 2.32"}, "bader_charges_e": {"Pt49": 0.14, "Pt65": 0.56, "Cl69": -0.35}, "work_function_eV": 6.32, "dipole_e_Å": -0.29, "other_bonds_since_the_reactants": "Pt64–Cl69 parted"}, {"state": "intermediate 1", "is": "a minimum", "energy_eV": 0.06, "lengths_Å": {"Pt65–Cl69": 3.97, "Pt49–Cl69": 2.29}, "other_bonds_since_the_reactants": "Pt64–Cl69 parted"}, {"state": "saddle 2", "is": "a saddle", "energy_eV": 0.42, "lengths_Å": {"Pt65–Cl69": 2.63, "Pt49–Cl69": 2.77}, "angles_deg": {"Pt49–Cl69–Pt65": 133}, "imaginary_wavenumber_per_cm": 101, "bonded_neighbours_Å": {"Pt49": "9 Pt at 2.72 to 2.88, Cl69 2.77", "Pt65": "Cl66 2.26, Cl67 2.29, Cl68 2.30, Cl69 2.63, Pt57 2.78, Pt53 2.80", "Cl69": "Pt53 2.42, Pt65 2.63, Pt49 2.77"}, "bader_charges_e": {"Pt49": 0.04, "Pt65": 0.63, "Cl69": -0.35}, "work_function_eV": 5.99, "dipole_e_Å": -0.1, "other_bonds_since_the_reactants": "Pt53–Cl69 formed, and Pt64–Cl69 parted"}, {"state": "the path's end", "is": "a minimum", "energy_eV": 0.05, "lengths_Å": {"Pt65–Cl69": 2.32, "Pt49–Cl69": 3.41}, "bonded_neighbours_Å": {"Pt49": "8 Pt at 2.70 to 2.80", "Pt65": "Cl66 2.29, Cl67 2.30, Cl68 2.32, Cl69 2.32, Pt57 2.76", "Cl69": "Pt65 2.32, Pt53 2.43"}, "bader_charges_e": {"Pt49": 0.0, "Pt65": 0.67, "Cl69": -0.33}, "work_function_eV": 5.89, "dipole_e_Å": -0.02, "other_bonds_since_the_reactants": "Pt53–Cl69 formed, and Pt61–Cl70 and Pt64–Cl69 parted"}, {"state": "the surface after the step", "is": "a minimum", "bonded_neighbours_Å": {"Pt49": "Cl71 2.45, 9 Pt at 2.67 to 2.94"}, "bader_charges_e": {"Pt49": 0.07}, "work_function_eV": 5.57, "dipole_e_Å": 0.15}, {"state": "the leaving gas", "is": "a molecule of PtCl₄", "lengths_Å": {"Pt65–Cl69": 2.23}, "bonded_neighbours_Å": {"Pt65": "Cl68 2.23, Cl69 2.23, Cl66 2.23, Cl67 2.23", "Cl69": "Pt65 2.23"}, "bader_charges_e": {"Pt65": 0.98, "Cl69": -0.25}, "moments_muB": {"molecule": 2.0, "Pt65": 0.81, "Cl66": 0.3, "Cl67": 0.3, "Cl68": 0.3}, "homo_lumo_gap_eV": {"r²SCAN+rVV10": 0.42}}]}, "structures": {"about": "Positions in Å of the reacting groups and the atoms that hold them, with the vacuum along +z. The minima and saddles are r²SCAN+rVV10's. The slab is periodic in its plane, so two bonded atoms may be printed a cell apart.", "the path's start": "Pt49 0.14 6.52 12.83; Pt53 2.85 6.55 12.88; Pt56 4.19 4.13 12.85; Pt57 5.55 6.52 12.82; Pt58 4.16 8.99 12.84; Pt64 -1.34 4.13 12.88; Pt65 4.24 6.53 15.15; Cl66 4.42 6.54 17.41; Cl67 4.20 4.24 15.19; Cl68 4.24 8.81 15.18; Cl69 -0.62 5.31 14.83", "saddle 1": "Pt49 0.08 6.52 12.85; Pt53 2.83 6.56 12.86; Pt56 4.18 4.15 12.85; Pt57 5.55 6.54 12.82; Pt58 4.15 9.01 12.84; Pt64 -1.36 4.18 12.84; Pt65 4.21 6.54 15.14; Cl66 4.35 6.55 17.40; Cl67 4.18 4.25 15.19; Cl68 4.21 8.83 15.17; Cl69 -0.20 5.73 15.01", "saddle 2": "Pt49 -0.01 6.59 12.78; Pt53 2.81 6.65 12.85; Pt56 4.17 4.22 12.86; Pt57 5.62 6.59 12.79; Pt58 4.17 9.08 12.87; Pt64 -1.35 4.23 12.84; Pt65 4.29 6.59 15.23; Cl66 6.17 6.57 16.49; Cl67 4.25 4.29 15.23; Cl68 4.25 8.88 15.22; Cl69 1.67 6.53 14.98", "the path's end": "Pt49 -0.04 7.26 12.81; Pt53 2.71 7.31 12.87; Pt56 4.15 4.90 12.91; Pt57 5.57 7.27 12.82; Pt58 4.17 9.69 12.96; Pt64 -1.40 4.92 12.86; Pt65 4.63 7.14 15.41; Cl66 6.88 6.82 15.69; Cl67 4.37 4.86 15.31; Cl68 4.72 9.46 15.32; Cl69 2.32 7.34 15.27"}, "notes_on_the_results": {"doubts": ["The program warned of the electronic state or energy of the lowest adsorbed product (unconfirmed nonmagnetic state).", "The program warned of the electronic state or energy of the surface before the step (unconfirmed nonmagnetic state).", "The program warned of the electronic state or energy of the surface after the step (unconfirmed nonmagnetic state).", "The program warned of the electronic state or energy of the path's start (unconfirmed nonmagnetic state).", "The program warned of the electronic state or energy of saddle 1 (unconfirmed nonmagnetic state).", "The program warned of the electronic state or energy of intermediate 1 (unconfirmed nonmagnetic state).", "The program warned of the electronic state or energy of saddle 2 (unconfirmed nonmagnetic state)."]}, "run_times": ["search for an adatom's site with the learned potential PET-MAD and D3(BJ), 2 runs (72 atoms): 954 to 955 s each on 16 vCPUs (AMD EPYC).", "r²SCAN+rVV10 relaxation, with the learned potential PET-MAD choosing the steps, 12 runs (67 to 72 atoms): 127 to 813 s each on 16 vCPUs (AMD EPYC, AMD EPYC 9755, Intel Xeon, Intel Xeon 6975P-C).", "r²SCAN+rVV10 single point, with a search for lower electronic states, 18 runs (67 to 72 atoms): 1,457 to 7,203 s each on 16 vCPUs (AMD EPYC, AMD EPYC 9755, Intel Xeon).", "r²SCAN+rVV10 relaxations of a molecule in the DFT code, from several shapes and spins (5 atoms): 2,274 s on 8 vCPUs (AMD EPYC).", "starts for a second search with the learned potential PET-MAD and D3(BJ), 2 runs (72 atoms): 263 to 470 s each on 8 vCPUs (AMD EPYC, Intel Xeon).", "searches for saddles and their ends with a learned potential, and not DFT, 7 runs (72 atoms): 56 to 82 s each on one shared H100.", "single points on a second search's paths with the learned potential PET-MAD and D3(BJ), 2 runs (72 atoms): 41 to 46 s each on 4 vCPUs (AMD EPYC, Intel Xeon).", "search for the step's paths with the learned potential PET-MAD and D3(BJ), 2 runs (72 atoms): 2,218 to 2,967 s each on 16 vCPUs (AMD EPYC, Intel Xeon).", "r²SCAN+rVV10 search for saddles and their ends in the DFT code, with the learned potential PET-MAD choosing the steps, 2 runs (72 atoms): 2,962 to 4,773 s each on 16 vCPUs (AMD EPYC, Intel Xeon 6975P-C).", "relaxations with the learned potential PET-MAD and D3(BJ) (67 atoms): 280 s on 8 vCPUs (AMD EPYC).", "r²SCAN+rVV10 relaxation of a molecule in the DFT code, with the learned potential PET-MAD choosing the steps, 2 runs (5 atoms): 108 to 366 s each on 8 vCPUs (AMD EPYC, Intel Xeon).", "r²SCAN+rVV10 single point of a molecule in the DFT code, with a search for lower electronic states, 2 runs (5 atoms): 52 to 60 s each on 8 vCPUs (AMD EPYC).", "rev-vdW-DF2 single point of a molecule in the DFT code, with a search for lower electronic states (5 atoms): 36 s on 8 vCPUs (AMD EPYC).", "RPBE single point of a molecule in the DFT code, with a search for lower electronic states (5 atoms): 16 s on 8 vCPUs (AMD EPYC).", "rev-vdW-DF2 single point, with a search for lower electronic states, 2 runs (72 atoms): 387 to 475 s each on 16 vCPUs (AMD EPYC).", "RPBE single point, with a search for lower electronic states, 2 runs (72 atoms): 292 to 601 s each on 16 vCPUs (AMD EPYC, Intel Xeon 6975P-C).", "rev-vdW-DF2 single points on 3 structures in the DFT code, with a search for lower electronic states (72 atoms): 1,238 s on 16 vCPUs (Intel Xeon).", "RPBE single points on 3 structures in the DFT code, with a search for lower electronic states (72 atoms): 874 s on 16 vCPUs (AMD EPYC).", "r²SCAN+rVV10 force constants by finite differences in the DFT code, 7 runs (67 to 72 atoms): 1,248 to 3,536 s each on 16 vCPUs (AMD EPYC, AMD EPYC 9755, Intel Xeon).", "r²SCAN+rVV10 force constants by finite differences in the DFT code (5 atoms): 197 s on 8 vCPUs (AMD EPYC).", "search for paths from an adatom's other sides with the learned potential PET-MAD and D3(BJ) (72 atoms): 1,472 s on 16 vCPUs (Intel Xeon).", "relaxations with a learned potential, and not DFT (72 atoms): 2 s on one shared H100.", "r²SCAN+rVV10 rough relaxation of a proposed minimum in the DFT code, with the learned potential PET-MAD choosing the steps, 2 runs (72 atoms): 202 to 203 s each on 16 vCPUs (AMD EPYC 9755).", "r²SCAN+rVV10 rough relaxation of a proposed saddle across its mode in the DFT code, with the learned potential PET-MAD choosing the steps, 2 runs (72 atoms): 94 to 222 s each on 16 vCPUs (AMD EPYC).", "rev-vdW-DF2 single points on 4 structures in the DFT code, with a search for lower electronic states (72 atoms): 3,266 s on 16 vCPUs (Intel Xeon Platinum 8488C).", "RPBE single points on 4 structures in the DFT code, with a search for lower electronic states (72 atoms): 3,923 s on 16 vCPUs (Intel Xeon Platinum 8488C)."]}